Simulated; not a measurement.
{"material": "R-3c Zr₃O(0001) on Fm-3m La(111)", "family": "joints between two conductors", "design": {"substrate": "La Fm-3m", "film": "Zr3O", "fit": 1}, "method": "One abrupt interface between two stoichiometric slabs in vacuum, at 0 K, with the film strained to the substrate. Indices are on the axes of each space group's standard setting. Each crystal was relaxed beforehand in r²SCAN+rVV10 in VASP. The learned potential PET-MAD ranked its faces and endings, and with D3 chose the arrangement, and but for magnetic metals and some other magnets set the film's thinning and inner displacements and each slab's far face, which DFT holds as they are. r²SCAN+rVV10 in our DFT code (PAW, 480 eV, dipole correction) relaxed up to 6 Å on each side of the interface, and the same atoms of each slab alone, for up to three pairs of endings. The values are those of the pair with the highest work of separation less the cost of its two cuts, which is the potential's less what the bare slabs gain in DFT.", "check_against_measurements": {"summary": "The works were compared with published values for 30 pairs. The 6 pairs of solid elements, whose values rest on estimated surface energies, were 0.27 J/m² off (root mean square), but the 24 of a metal on a carbide, nitride or boride, mostly measured as liquid drops and then raised by 28% (the median by which the solid metals' calculated surface energies exceed their liquids' measured surface tensions), were 1.3 J/m² too high on average, and their differences hardly beat predicting none (1.15 against 1.26 J/m²). The work functions of 41 faces, nearly all of elements, were 0.31 eV off, and 0.11 eV too low on average. Works between other compounds, and the distance, are unchecked. About a fifth of the library was added after this comparison: most of its magnets, ordered alloys and semimetals, every crystal of over 24 atoms, and those with Pr, Nd or a noble gas.", "properties": {"work of separation": {"bar": "missed, with an error in a change of 1.18 J/m², against a bar of 0.45 and 1.44 for predicting no change", "least_change_taken_as_resolved": "1.45 J/m²"}, "contact potential": {"bar": "missed, with an error in a change of 0.41 eV, against a bar of 0.30 and 0.82 for predicting no change", "least_change_taken_as_resolved": "0.45 eV"}}}, "warnings": ["Nothing tests how far the two crystals would react in time, or whether this interface could be grown. Other faces, endings or oxygen contents can give very different values."], "caution": "Some of these results are doubtful; see the notes after them.", "substrate": {"formula": "La", "space_group": "Fm-3m", "lattice_lengths_A": [5.255, 5.255, 5.255], "face": "(111)", "cells_in_the_ending": 1, "outer_planes_before_relaxing": "La, La at 3.0 Å", "bare_work_function_eV": 3.39}, "film": {"formula": "Zr3O", "space_group": "R-3c", "lattice_lengths_A": [5.644, 5.644, 15.541], "face": "(0001)", "cells_in_the_ending": 1, "outer_planes_before_relaxing": "Zr₃, O at 1.3 Å, Zr₃ at 2.6 Å", "on_the_relaxed_bare_face": "each element's outermost atom lies at a depth of 0.0 Å for Zr and 1.3 Å for O", "note": "The lattice lengths are the unstrained crystal's, and the bare levels the strained film's.", "bare_work_function_eV": 4.38}, "fit": "3 cells of Zr₃O(0001) on 7 of La(111), with [01-10] along [2-31], in 83.7 Å² and 88 atoms; the film is strained by +0.6% and +0.6% in the plane and −0.3% along its normal", "values": {"work_of_separation_J_per_m2": 2.7, "shortest_distance_across_A": 3.03, "contact_potential_eV": 0.99}, "standard_errors": {}, "definitions": {"work_of_separation_J_per_m2": "The energy to part the interface into two relaxed slabs, with the film still strained.", "shortest_distance_across_A": "The shortest distance between an atom of the substrate and one of the film.", "contact_potential_eV": "The film's work function less the substrate's, on the bare faces that join."}, "search": ["the learned potential PET-MAD, with D3's dispersion, relaxed 64 placings of 2 pairs of endings, and has a work of separation of 2.57 J/m² for this one", "Zr₃O ends, before relaxing and in one cell of its face, in Zr₃, O at 1.3 Å, Zr₃ at 2.6 Å"], "other_endings": ["in the same DFT with Zr₃O ending in O, Zr₃ at 1.3 Å, O at 2.6 Å, which ranks 0.33 J/m² behind: contact potential +0.61 eV and work of separation 2.38 J/m², with a bare work function of 4.00 eV for Zr₃O and O–La nearest across (its joined cell's furthest atom, of La, moved 2.22 Å; less sure, for a rearranged joined cell and a rearranged bare slab)"], "bonding": "shortest distance across 3.03 Å (Zr–La, the film's atom first); contacts within 1.17 times their covalent radii and 0.7 Å of both atoms' shortest: Zr–La 19.1 per nm² at 3.03–3.78 Å", "structure": {"cell_A": [[-1.858, 9.653, 0.0], [-7.431, -6.436, 0.0], [0.0, 0.0, 35.84]], "symbols": "La La La La La La La La La La La La La La La La La La La La La La La La La La La La O Zr Zr Zr O Zr Zr Zr O Zr Zr Zr O Zr Zr Zr O Zr Zr Zr O Zr Zr Zr O Zr Zr Zr O Zr Zr Zr O Zr Zr Zr O Zr Zr Zr O Zr Zr Zr O Zr Zr Zr O Zr Zr Zr O Zr Zr Zr O Zr Zr Zr", "substrate_atoms": 28, "positions_from_the_learned_potential_A": [[-5.57, -3.23, 6.62], [-3.71, -2.16, 9.42], [-5.46, -3.22, 12.51], [-6.98, 4.54, 15.27], [-7.43, -0.01, 6.62], [-5.57, 1.06, 9.42], [-7.24, 0.06, 12.56], [-6.67, -1.6, 15.26], [-3.71, -0.01, 6.62], [-1.85, 1.06, 9.42], [-3.64, 0.1, 12.59], [-3.03, -1.74, 15.2], [-5.57, 3.21, 6.62], [-3.71, 4.28, 9.42], [-5.45, 3.29, 12.12], [-4.66, 1.69, 15.23], [-9.29, 3.21, 6.62], [-7.42, 4.28, 9.42], [-9.24, 3.21, 12.47], [-8.77, 1.23, 15.24], [-1.85, 3.21, 6.62], [-7.42, -2.16, 9.42], [-1.72, 3.28, 12.55], [-0.94, 1.51, 15.23], [-3.71, 6.43, 6.62], [-1.85, 7.5, 9.42], [-3.57, 6.54, 12.14], [-3.3, 4.6, 15.21], [-6.31, -2.81, 29.22], [-7.48, -1.42, 28.21], [-6.93, -4.52, 28.22], [-4.52, -2.5, 28.22], [-6.92, 0.41, 26.95], [-6.36, 2.18, 25.7], [-1.31, 6.45, 25.7], [-5.66, -0.97, 25.71], [-7.54, 3.63, 24.43], [-6.88, -4.59, 23.13], [-4.48, -2.42, 23.13], [-7.56, -1.43, 23.14], [-6.31, -2.82, 21.85], [-5.77, -1.05, 20.55], [-0.72, 3.23, 20.59], [-5.04, -4.21, 20.56], [-6.94, 0.41, 19.28], [-8.07, 1.97, 18.05], [-7.72, -1.37, 18.07], [-5.04, 0.6, 18.05], [-4.45, 2.56, 29.22], [-5.62, 3.95, 28.21], [-5.07, 0.84, 28.22], [-2.66, 2.86, 28.22], [-5.07, 5.77, 26.95], [-2.65, -2.11, 25.7], [-5.02, -4.28, 25.7], [-3.81, 4.39, 25.71], [-3.83, -0.66, 24.43], [-5.02, 0.77, 23.13], [-2.62, 2.95, 23.13], [-5.7, 3.94, 23.14], [-4.44, 2.56, 21.85], [-3.86, 4.36, 20.56], [-6.25, 2.14, 20.55], [-3.2, 1.15, 20.57], [-5.06, 5.78, 19.28], [-4.49, -2.51, 18.0], [-5.56, 3.94, 18.0], [-3.21, 6.23, 17.98], [-2.59, 7.92, 29.22], [-1.9, -0.35, 28.21], [-3.21, 6.21, 28.22], [-8.23, 1.79, 28.22], [-1.35, 1.48, 26.95], [-0.79, 3.25, 25.7], [-3.17, 1.08, 25.7], [-0.09, 0.1, 25.71], [-1.97, 4.7, 24.43], [-3.16, 6.14, 23.13], [-8.19, 1.87, 23.13], [-1.99, -0.35, 23.14], [-2.6, 7.92, 21.85], [-0.17, 0.05, 20.57], [-2.58, -2.12, 20.56], [-1.34, 6.57, 20.55], [-1.36, 1.48, 19.35], [-2.62, 2.84, 18.03], [-1.91, -0.29, 18.02], [-6.95, -4.53, 18.07]], "relaxed_positions_A": [[-5.57, -3.23, 6.62], [-3.71, -2.16, 9.42], [-3.71, -4.28, 12.55], [-5.38, 2.84, 15.45], [-7.43, -0.01, 6.62], [-5.57, 1.06, 9.42], [-5.58, -1.03, 12.55], [-5.45, -3.79, 15.49], [-3.71, -0.01, 6.62], [-1.85, 1.06, 9.42], [-1.87, -0.98, 12.46], [-1.67, -3.53, 15.5], [-5.57, 3.21, 6.62], [-3.71, 4.28, 9.42], [-3.68, 2.21, 12.51], [-3.59, -0.39, 15.39], [-9.29, 3.21, 6.62], [-7.42, 4.28, 9.42], [-7.44, 2.16, 12.47], [-7.29, -0.52, 15.45], [-1.85, 3.21, 6.62], [-7.42, -2.16, 9.42], [-0.01, 2.24, 12.56], [0.19, -0.38, 15.4], [-3.71, 6.43, 6.62], [-1.85, 7.5, 9.42], [-1.89, 5.4, 12.41], [-1.73, 2.87, 15.42], [-5.08, -3.79, 29.53], [-6.25, -2.4, 28.51], [-5.7, -5.5, 28.53], [-3.29, -3.49, 28.53], [-5.7, -0.57, 27.26], [-5.13, 1.19, 26.01], [-0.08, 5.46, 26.01], [-4.44, -1.95, 26.01], [-6.32, 2.64, 24.74], [-5.65, -5.57, 23.44], [-3.25, -3.4, 23.44], [-6.33, -2.41, 23.45], [-5.08, -3.8, 22.15], [-4.54, -2.02, 20.86], [0.54, 2.23, 20.85], [-3.81, -5.18, 20.88], [-5.74, -0.57, 19.59], [-6.91, 0.91, 18.3], [-6.37, -2.33, 18.33], [-3.85, -0.23, 18.4], [-3.22, 1.57, 29.53], [-4.39, 2.96, 28.51], [-3.84, -0.14, 28.53], [-1.43, 1.87, 28.53], [-3.84, 4.79, 27.26], [-1.42, -3.1, 26.01], [-3.8, -5.26, 26.01], [-2.58, 3.41, 26.01], [-2.6, -1.65, 24.74], [-3.79, -0.21, 23.44], [-1.39, 1.96, 23.44], [-4.48, 2.95, 23.45], [-3.22, 1.57, 22.14], [-2.64, 3.35, 20.85], [-5.05, 1.16, 20.86], [-1.96, 0.18, 20.86], [-3.83, 4.8, 19.6], [-3.26, -3.46, 18.36], [-4.42, 2.99, 18.37], [-2.0, 5.15, 18.28], [-1.37, 6.93, 29.53], [-0.68, -1.33, 28.51], [-1.98, 5.22, 28.53], [-7.0, 0.8, 28.53], [-0.12, 0.5, 27.26], [0.44, 2.27, 26.01], [-1.94, 0.1, 26.01], [1.14, -0.88, 26.01], [-0.74, 3.72, 24.74], [-1.94, 5.15, 23.44], [-6.97, 0.89, 23.44], [-0.76, -1.34, 23.45], [-1.37, 6.94, 22.15], [1.06, -0.95, 20.86], [-1.33, -3.12, 20.87], [-0.11, 5.57, 20.87], [-0.1, 0.48, 19.6], [-1.33, 1.88, 18.34], [-0.77, -1.3, 18.33], [-5.68, -5.61, 18.31]], "largest_force_eV_per_A": 0.089}, "notes_on_the_results": {"warnings": ["The joined cell has rearranged, moving an atom of La in La by 4.3 Å, and another search could end elsewhere.", "Alone, the slab of La has rearranged, moving an atom of La by 2.1 Å. Its bare levels are that slab's, and the work is measured against it.", "Relaxation hadn't settled in the joined cell (0.09 eV/Å)."]}, "run_times": ["structure search with the learned potential PET-MAD and D3 (88 atoms): 176 s on 16 vCPUs (AMD EPYC).", "r²SCAN+rVV10 relaxation of a slab in our DFT code, 4 runs (28 to 88 atoms): 296 to 3,485 s each on 16 vCPUs (Intel Xeon).", "r²SCAN+rVV10 single point of a slab in our DFT code, 2 runs (28 to 88 atoms): 175 to 1,065 s each on 16 vCPUs (Intel Xeon).", "r²SCAN+rVV10 relaxation of a slab in our DFT code, 4 runs (60 to 88 atoms): 87 to 1,085 s each on 16 vCPUs (Intel Xeon).", "r²SCAN+rVV10 single point of a slab in our DFT code, 3 runs (60 to 88 atoms): 103 to 288 s each on 16 vCPUs (Intel Xeon)."]}